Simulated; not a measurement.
{"formula": "As2Se2S", "space_group": "C2/m", "property": "infrared spectrum", "method": {"name": "r²SCAN+rVV10, from the harmonic vibrations at Γ and the Born charges, with the response to a field in r²SCAN", "program": "dft", "known_error": "In our tests of r²SCAN on 200 measured infrared and Raman lines of 41 crystals, half of the frequencies were within 1.6% and nine in ten within 7%, soft ones worst, but no intensity was compared with a measurement."}, "notes": ["By symmetry, the optical modes are 10Ag + 5Bg, seen in Raman spectra alone; and 4Au + 8Bu, seen in infrared spectra alone.", "Only a few kinds of bond are examined in naming a mode's motion, so it may also stretch others.", "The lines are at their harmonic, transverse frequencies. Stability away from Γ wasn't calculated. Intensities are areas, averaged over directions and for a mole of the formula as it's written. A relative one has the largest as 100, and is null where symmetry forbids the line. Brackets give the direction of the field that is absorbed. Only the main shares of the kinetic energy are given."], "caution": "The crystal's structure or ground state is in some doubt; see the notes after the results.", "structure": {"cell": {"a": 13.73, "b": 3.672, "c": 9.455, "beta": 95.85}, "sites": [["As", "4i", 0.1076, 0, 0.4223], ["As", "4i", 0.2938, 0, 0.8689], ["Se", "4i", 0.2672, 0, 0.3302], ["Se", "4i", 0.4758, 0, 0.7204], ["S", "4i", 0.1431, 0, 0.9568]], "relaxed_in": "r²SCAN+rVV10", "starting_structure": "a calculated one, made by putting other elements into a structure from the Materials Project or the Crystallography Open Database and relaxing it with the learned potential PET-OMat"}, "values": {"infrared_active_lines": 12, "strongest_line_cm-1": 54, "its_intensity_km_per_mol": 735, "total_intensity_km_per_mol": 3022, "highest_polar_longitudinal_frequency_cm-1": 351, "lines": [{"frequency_cm-1": 43, "symmetry": "Ag", "relative_intensity": null, "raman_active": true, "kinetic_energy": "Se 58%, As 37%"}, {"frequency_cm-1": 47, "symmetry": "Bu (⊥ b)", "relative_intensity": 8, "raman_active": false, "kinetic_energy": "Se 55%, As 37%"}, {"frequency_cm-1": 50, "symmetry": "Bg", "relative_intensity": null, "raman_active": true, "kinetic_energy": "As 60%, Se 39%"}, {"frequency_cm-1": 52, "symmetry": "Ag", "relative_intensity": null, "raman_active": true, "kinetic_energy": "Se 62%, As 34%"}, {"frequency_cm-1": 54, "symmetry": "Au (∥ b)", "relative_intensity": 100, "raman_active": false, "kinetic_energy": "As 85%, Se 15%", "motion": "stretches As–Se"}, {"frequency_cm-1": 77, "symmetry": "Bg", "relative_intensity": null, "raman_active": true, "kinetic_energy": "As 85%"}, {"frequency_cm-1": 84, "symmetry": "Au (∥ b)", "relative_intensity": 72, "raman_active": false, "kinetic_energy": "Se 65%, S 18%, As 17%"}, {"frequency_cm-1": 91, "symmetry": "Ag", "relative_intensity": null, "raman_active": true, "kinetic_energy": "As 54%, Se 42%"}, {"frequency_cm-1": 100, "symmetry": "Bu (⊥ b)", "relative_intensity": 28, "raman_active": false, "kinetic_energy": "As 54%, Se 36%"}, {"frequency_cm-1": 109, "symmetry": "Bg", "relative_intensity": null, "raman_active": true, "kinetic_energy": "Se 84%"}, {"frequency_cm-1": 126, "symmetry": "Ag", "relative_intensity": null, "raman_active": true, "kinetic_energy": "Se 61%, As 39%"}, {"frequency_cm-1": 139, "symmetry": "Bu (⊥ b)", "relative_intensity": 8, "raman_active": false, "kinetic_energy": "Se 68%, As 26%"}, {"frequency_cm-1": 150, "symmetry": "Ag", "relative_intensity": null, "raman_active": true, "kinetic_energy": "Se 51%, As 40%"}, {"frequency_cm-1": 158, "symmetry": "Bu (⊥ b)", "relative_intensity": 36, "raman_active": false, "kinetic_energy": "Se 50%, As 35%, S 15%", "motion": "stretches As–Se"}, {"frequency_cm-1": 170, "symmetry": "Au (∥ b)", "relative_intensity": 61, "raman_active": false, "kinetic_energy": "Se 40%, As 31%, S 29%", "motion": "stretches As–Se"}, {"frequency_cm-1": 177, "symmetry": "Bg", "relative_intensity": null, "raman_active": true, "kinetic_energy": "As 50%, Se 50%", "motion": "stretches As–Se"}, {"frequency_cm-1": 182, "symmetry": "Au (∥ b)", "relative_intensity": 0, "raman_active": false, "kinetic_energy": "S 43%, Se 33%, As 23%"}, {"frequency_cm-1": 206, "symmetry": "Bg", "relative_intensity": null, "raman_active": true, "kinetic_energy": "S 80%, Se 16%"}, {"frequency_cm-1": 207, "symmetry": "Ag", "relative_intensity": null, "raman_active": true, "kinetic_energy": "As 63%, Se 28%", "motion": "stretches As–Se"}, {"frequency_cm-1": 216, "symmetry": "Bu (⊥ b)", "relative_intensity": 19, "raman_active": false, "kinetic_energy": "Se 43%, As 40%, S 17%", "motion": "stretches As–Se"}, {"frequency_cm-1": 219, "symmetry": "Ag", "relative_intensity": null, "raman_active": true, "kinetic_energy": "S 54%, Se 30%, As 16%"}, {"frequency_cm-1": 237, "symmetry": "Ag", "relative_intensity": null, "raman_active": true, "kinetic_energy": "As 48%, Se 33%, S 18%", "motion": "stretches As–Se"}, {"frequency_cm-1": 248, "symmetry": "Bu (⊥ b)", "relative_intensity": 30, "raman_active": false, "kinetic_energy": "As 45%, Se 39%, S 16%", "motion": "stretches As–Se"}, {"frequency_cm-1": 264, "symmetry": "Ag", "relative_intensity": null, "raman_active": true, "kinetic_energy": "As 51%, Se 33%, S 17%", "motion": "stretches As–Se"}, {"frequency_cm-1": 273, "symmetry": "Bu (⊥ b)", "relative_intensity": 17, "raman_active": false, "kinetic_energy": "S 45%, As 42%", "motion": "stretches As–S"}, {"frequency_cm-1": 318, "symmetry": "Ag", "relative_intensity": null, "raman_active": true, "kinetic_energy": "S 80%, As 18%", "motion": "stretches As–S"}, {"frequency_cm-1": 335, "symmetry": "Bu (⊥ b)", "relative_intensity": 31, "raman_active": false, "kinetic_energy": "S 63%, As 34%", "motion": "stretches As–S"}]}, "ground_state": {"method": "r²SCAN+rVV10", "program": "dft", "energy_above_hull_meV_per_atom": 36, "magnetic_order": "none"}, "notes_on_the_results": {"notes": ["The Born charges, as means over directions and each element's atoms, are 3.74 for As, −2.23 for Se and −3.01 for S. A line's dipole needn't follow from the mean Born charges, since their principal values run from 1.20 to 7.51 for As, from −4.04 to −0.35 for Se and from −4.31 to −1.21 for S.", "The remaining notes are on the crystal's structure and ground state.", "Another structure of this formula, one from our own calculations in space group P1, whose strongest bonds, judged by their lengths, form layers, lies 34 meV per atom below the crystal.", "At its size, the gap in r²SCAN+rVV10 is typically 20 to 40% too narrow, by our tests, and can be under half the real one."]}, "run_times": {"this_property": ["r²SCAN+rVV10 finite-difference Γ-point phonons with their ground state, 2 runs (10 atoms): 1.7 min (108 k-points) and 5.4 min (432 k-points) on 16 vCPUs (AMD EPYC).", "r²SCAN DFPT permittivity and Born charges with their ground state (10 atoms, 108 k-points, 525-point k-mesh for the density and further k-points of its own for the field's response): 2.8 min on 16 vCPUs (AMD EPYC).", "Together these used 2.6 vCPU-hours."]}}